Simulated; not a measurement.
{"formula": "ScRuSbO6", "space_group": "P4_2nm", "property": "electric field gradients and quadrupole couplings", "method": {"name": "r²SCAN", "program": "dft", "known_error": "In our tests on 74 crystals, none a known magnet or with a U, 83 quadrupole couplings lay typically 10% from the measured ones, but small ones can be far off, and in four salts with nearly degenerate d orbitals Fe's Mössbauer splittings were mostly 1.6 to 3 times too large."}, "notes": ["The gradients are for atoms at rest. Vzz is the tensor's principal value of largest size. A coupling is the size of eQVzz/h, for the isotope's tabulated quadrupole moment Q (Stone, IAEA, INDC(NDS)-0833, 2021). A site's number counts its element's sites in the structure's order.", "Spin–orbit coupling is left out, which can move the gradients at and beside Sb. In our tests it moved some heavy elements' by next to nothing, and Bi's in Bi₂Se₃ by over half.", "The gradients are those of the magnetic state, whose order, uneven filling of the orbitals or slight distortion can give a site a gradient or an asymmetry that the structure's symmetry forbids. Where it makes a site's atoms differ, the largest is given. An NQR line leaves out the hyperfine field of that order, which would split it.", "The remaining notes are on the crystal's structure and ground state.", "The magnetic orders were compared without spin–orbit coupling, which is strong on Ru, and can change which is lowest.", "r²SCAN can choose the wrong magnetic order, or give one to a crystal that really has none."], "caution": "Some of these results are doubtful; see the notes after them.", "values": {"sites": {"Sc": {"Vzz_1e21_V_per_m2": 2.49, "asymmetry": 0.13, "isotope": "45Sc", "quadrupole_coupling_size_MHz": 13.2, "highest_NQR_line_MHz": 2.83}, "Ru": {"Vzz_1e21_V_per_m2": 17.8, "asymmetry": 0.19, "isotope": "101Ru", "quadrupole_coupling_size_MHz": 198, "highest_NQR_line_MHz": 59.0}, "Sb": {"Vzz_1e21_V_per_m2": 6.53, "asymmetry": 0.19, "Vzz_axis": "at right angles to c", "isotope": "121Sb", "quadrupole_coupling_size_MHz": 85.8, "highest_NQR_line_MHz": 25.6}, "O1": {"Vzz_1e21_V_per_m2": 8.29, "asymmetry": 0.82, "isotope": "17O", "quadrupole_coupling_size_MHz": 5.13, "highest_NQR_line_MHz": 1.4}, "O2": {"Vzz_1e21_V_per_m2": 9.88, "asymmetry": 0.51, "isotope": "17O", "quadrupole_coupling_size_MHz": 6.11, "highest_NQR_line_MHz": 1.75}, "O3": {"Vzz_1e21_V_per_m2": 10.0, "asymmetry": 0.72, "isotope": "17O", "quadrupole_coupling_size_MHz": 6.21, "highest_NQR_line_MHz": 1.72}}}, "structure": {"cell": {"a": 4.679, "c": 9.415}, "sites": [["Sc", "2a", 0, 0, 0], ["Ru", "2a", 0, 0, 0.3304], ["Sb", "2a", 0, 0, 0.664], ["O", "4c", 0.1866, 0.1866, 0.4956], ["O", "4c", 0.2004, 0.2004, 0.1661], ["O", "4c", 0.2017, 0.2017, 0.8235]], "relaxed_in": "r²SCAN", "starting_structure": "a calculated one from the Alexandria database"}, "ground_state": {"method": "r²SCAN", "program": "dft", "energy_above_hull_meV_per_atom": 39, "magnetic_order": "antiferromagnetic"}, "notes_on_the_results": {"notes": ["By Löwdin's projections, Sb's p orbital along the axis of Vzz holds 0.57 electrons, and the two across it 0.59 each on average. These counts move charge from anions to cations, so they compare only between sites with like neighbours, and to about 0.03 electron. In our tests an imbalance of under 0.2 electron followed the gradient poorly.", "Where the asymmetry is near 1, Vzz's sign and axis say little.", "The remaining notes are on the crystal's structure and ground state.", "Without a U, the gap in r²SCAN of a compound with moments on an open d shell can be several times too narrow."]}, "run_times": {"this_property": ["r²SCAN single point with electric field gradients (36 atoms, 100 k-points, spin-polarised): 45 s on 16 vCPUs (AMD EPYC).", "r²SCAN single point (36 atoms, 100 k-points, spin-polarised): 51 s on 16 vCPUs (AMD EPYC).", "Together these used 26 vCPU-minutes."]}}